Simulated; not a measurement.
{"formula": "LiSr3MoO6", "space_group": "C2/c", "property": "effective masses", "method": {"name": "r²SCAN+U without spin–orbit coupling or phonons, as the bare bands' conductivity masses, averaged over each edge's carriers at 300 K", "program": "The DFT code and BoltzTraP2 26.3.1"}, "notes": ["A carrier's mass is the harmonic mean over directions.", "The distance to the next band is the least at one k-point, among the states within 0.1 eV of the edge.", "A density-of-states mass is that of one band with both spins which would hold as many carriers.", "The moments are held in their order, which a real crystal may have lost at 300 K. Another order, even of nearly the same energy, can halve or double a heavy mass.", "These masses can depend strongly on the U, and with the same U two codes differed by a quarter in one of our tests. Real carriers in such a crystal may hop as small polarons, which are left out.", "Coordinates of k are in the reciprocal axes of the conventional cell.", "The remaining notes are on the crystal's structure and ground state.", "The gap in r²SCAN+U may be too narrow, but a U on Mo or W can also open a gap in a crystal that is really a metal.", "r²SCAN+U can choose the wrong magnetic order, or give one to a crystal that really has none.", "A U can give moments to a compound with one d electron that really has none, as it does the metal SrVO₃, and VO₂, whose ions really pair.", "With a U, an order of the d orbitals can distort a crystal far more than it really does."], "caution": "Some of these results are doubtful; see the notes after them.", "structure": {"cell": {"a": 9.443, "b": 9.795, "c": 6.598, "beta": 93.95}, "sites": [["Li", "4e", 0, 0.7389, 0.25], ["Sr", "4e", 0, 0.3945, 0.25], ["Sr", "8f", 0.1748, 0.0699, 0.3941], ["Mo", "4c", 0.25, 0.25, 0], ["O", "8f", 0.0654, 0.1526, 0.0398], ["O", "8f", 0.1363, 0.4164, 0.9124], ["O", "8f", 0.2388, 0.1889, 0.7237]], "relaxed_in": "r²SCAN+U (U = 2.7 eV on Mo)", "starting_structure": "a guess, made by putting other elements into another crystal's structure, and relaxing or resizing it with learned potentials"}, "values": {"electron_mass_mₑ": 1.7, "electron_masses_by_direction_mₑ": {"at 10° from the normal to the ab plane": 0.99, "at 10° from a": 1.6, "along b": 7.5}, "electron_density_of_states_mass_mₑ": 1.3, "effective_density_of_conduction_states_at_300_K_per_cm3": 3.8e+19, "conduction_bottom_at": "zone-boundary point k = (0, 1, 0)", "distance_to_the_next_conduction_band_of_its_spin_eV": 0.25, "distance_to_the_conduction_bottom_of_the_other_spin_eV": 0.5, "hole_mass_mₑ": 8.9, "hole_masses_by_direction_mₑ": {"at 4° from a": 5.7, "along b": 8.7, "at 4° from the normal to the ab plane": 22}, "hole_density_of_states_mass_mₑ": 7.9, "effective_density_of_valence_states_at_300_K_per_cm3": 5.6e+20, "valence_top_at": "near k = (1, 0, −0.4)", "distance_to_the_next_valence_band_of_its_spin_eV": 0.0, "distance_to_the_valence_top_of_the_other_spin_eV": 1.6}, "ground_state": {"method": "r²SCAN+U", "program": "dft", "energy_above_hull_meV_per_atom": 0, "magnetic_order": "ferromagnetic"}, "notes_on_the_results": {"notes": ["The remaining notes are on the crystal's structure and ground state.", "The crystal's relaxation began in space group R-3c with 22 atoms in the primitive cell, and didn't keep that symmetry."], "on_the_method": {"known_error": "We have no test on magnets or on bands as narrow as its holes', whose masses depend strongly on the functional and the U, and whose real carriers often hop as small polarons."}}, "run_times": {"this_property": ["r²SCAN+U single point with band energies, 6 runs (22 atoms, 128 k-points, spin-polarised): from 27 s (bands at 256 k-points) to 1.8 min (bands at 320 k-points) on 16 vCPUs, summing to 5.0 min.", "BoltzTraP2, band interpolation and Boltzmann transport (22 atoms, 7 bands, 565 irreducible k-points): 7 s on 4 vCPUs (AMD EPYC).", "Together these used 80 vCPU-minutes."]}}